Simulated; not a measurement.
{"material": "amorphous Si₃₀Ta₂₆Hf₂₅Ti₁₉ oxide", "family": "amorphous high-κ oxides", "design": {"base": "Hf", "second": "Ti", "second_percent": 19, "third": "Si", "third_percent": 30, "fourth": "Ta", "fourth_percent": 26, "nitrogen": 0}, "nominal_atomic_percent": {"Hf": 7.99, "O": 68.05, "Si": 9.58, "Ta": 8.31, "Ti": 6.07}, "method": "One cell of this glass, which learned potentials quenched from the melt and DFT then relaxed. One cell's values scatter about the glass's. Springs kept the hot anions from pairing. So fast a quench leaves more disorder than a real glass has, and the composition may really crystallise or unmix. VASP then calculated the cells in r²SCAN+rVV10 at one k-point, without spin. A cell counts as relaxed if no force is over 0.15 eV/Å. A learned potential proposes how the ions follow a strain or a field, and directions in which it slides are pinned. That can leave one cell's modulus a fifth too high. The moduli are Voigt's averages, an upper bound. Neighbours are counted within 1.32 times the cation's usual distance to its three nearest anions, and their means are over the cations. The mean bond length averages each kind of bond's median. The formation energy is from the elements' crystals and molecules, whose runs had their own cutoff and k-meshes, with no correction. The electrons' responses are plain r²SCAN's. The spectrum is of independent electrons on a finer mesh, with the empty bands raised by HSE06's shift. Tauc's line is fitted where α is 30,000 to 200,000 per cm, and no gap is given where it ends well below the cells' lowest transitions. The index is at 633 nm, from ε∞ in a finite field, with that spectrum's dispersion.", "check_against_measurements": {"summary": "Against measurements on dense films and bulk glasses of oxides and oxynitrides, this method's mean error, and its root-mean-square error in a change, were: density 1% low and 5% (45 cases); Young's modulus 18% low and 21% (29 cases); index 1% high and 3% (34 cases); dielectric constant κ 3% low and 37% (76 cases); Tauc gap 13% low and 23% (31 cases, and 1 with no value). Over amorphous materials of all sorts, they were 1% high and 2% for 50 bond lengths, and 1% high and 13% for 53 coordination numbers. No formation energy or thermal conductivity was compared.", "properties": {"density": {"bar": "met", "least_change_taken_as_resolved": "12%"}, "Young's modulus": {"bar": "missed, with an error in a change of 21% (23% among films), against a bar of 11% and 64% for predicting no change", "least_change_taken_as_resolved": "26%"}, "refractive index": {"bar": "missed, with an error in a change of 4.1% among films, against a bar of 3.5% and 19% for predicting no change", "least_change_taken_as_resolved": "7%"}, "dielectric constant κ": {"bar": "missed, with an error in a change of 37% (45% among films), against a bar of 15% and 90% for predicting no change", "least_change_taken_as_resolved": "57%"}, "Tauc gap": {"bar": "missed, with an error in a change of 23%, against a bar of 9% and 39% for predicting no change", "least_change_taken_as_resolved": "26%"}, "mean bond length": {"bar": "missed, with an error in a change of 2.7% among films, against a bar of 2% and 22% for predicting no change", "least_change_taken_as_resolved": "4%"}, "mean coordination number": {"bar": "missed, with an error in a change of 13% (15% among films), against a bar of 10% and 69% for predicting no change", "least_change_taken_as_resolved": "17%"}}}, "atoms_in_the_cell": {"Hf": 8, "O": 66, "Si": 9, "Ta": 8, "Ti": 6}, "density_g_per_cm3": 5.678, "youngs_modulus_gpa": 90.173, "mean_coordination": 5.129, "mean_bond_length_angstrom": 1.906, "formation_energy_ev_per_atom": -3.199, "static_dielectric_constant": 12.053, "refractive_index": 1.932, "tauc_gap_ev": 4.503, "bulk_modulus_gpa": 67.156, "shear_modulus_gpa": 35.328, "electronic_dielectric_constant": 3.61, "hse06_gap_between_levels_at_gamma_ev": 4.647, "failures": [], "structure_from_the_learned_potential": {"cubic_cell_side_angstrom": 10.959, "positions_angstrom": {"Hf": [[8.67, 4.333, 1.497], [0.141, 2.638, 10.366], [8.946, 0.377, 8.905], [7.472, 9.496, 5.732], [10.834, 6.655, 2.312], [10.211, 1.449, 2.332], [4.806, 2.842, 2.098], [10.468, 9.633, 0.939]], "O": [[5.984, 8.943, 4.506], [4.006, 4.984, 9.235], [9.154, 9.562, 10.246], [2.965, 7.219, 8.226], [3.452, 1.441, 2.52], [2.04, 2.224, 10.096], [2.089, 10.402, 1.411], [1.666, 10.054, 9.159], [8.486, 7.888, 4.717], [7.846, 0.169, 7.167], [7.238, 6.216, 6.502], [0.292, 4.451, 9.268], [4.945, 6.393, 0.538], [0.503, 2.947, 6.434], [3.023, 1.861, 6.034], [6.217, 7.915, 2.096], [9.332, 5.504, 3.03], [10.291, 1.709, 8.824], [3.57, 8.566, 10.64], [10.238, 9.791, 8.228], [8.738, 3.498, 10.487], [2.172, 0.018, 4.201], [0.894, 0.13, 6.763], [8.456, 8.421, 7.544], [10.738, 0.738, 0.424], [10.188, 5.634, 0.594], [4.275, 7.179, 3.345], [8.65, 10.85, 1.744], [7.496, 6.083, 0.964], [6.178, 1.247, 2.017], [4.327, 2.969, 0.239], [2.756, 6.842, 5.526], [1.574, 5.7, 2.947], [6.409, 9.419, 0.141], [5.505, 2.708, 4.169], [5.578, 7.231, 9.302], [3.322, 4.219, 4.968], [2.06, 6.083, 10.712], [7.934, 2.485, 5.56], [9.447, 8.325, 2.223], [8.548, 2.506, 2.76], [4.21, 9.795, 2.768], [6.584, 4.007, 1.84], [9.506, 10.076, 5.401], [0.497, 7.943, 0.723], [10.806, 10.414, 2.856], [10.534, 7.358, 9.098], [1.229, 8.545, 6.9], [3.992, 0.466, 10.36], [9.709, 5.162, 5.668], [6.079, 8.756, 7.062], [4.27, 4.755, 2.655], [0.346, 7.754, 4.071], [0.992, 5.863, 7.106], [10.581, 3.163, 1.33], [4.423, 2.506, 8.73], [7.582, 0.919, 10.31], [6.734, 5.692, 3.89], [5.713, 1.589, 6.557], [0.267, 1.897, 3.982], [8.977, 4.539, 8.071], [7.757, 2.309, 8.234], [7.982, 7.45, 9.645], [6.533, 4.324, 9.235], [5.169, 4.224, 6.997], [7.295, 0.202, 4.413]], "Si": [[7.292, 1.673, 6.8], [5.176, 8.553, 3.212], [5.068, 4.001, 8.611], [3.639, 2.043, 10.089], [9.289, 8.395, 8.98], [2.011, 7.123, 6.93], [8.029, 3.718, 9.059], [2.966, 10.878, 2.76], [0.836, 9.828, 7.784]], "Ta": [[10.664, 4.491, 7.107], [6.538, 7.478, 0.075], [10.02, 9.041, 3.977], [3.657, 6.707, 9.952], [1.324, 1.323, 5.416], [3.09, 5.8, 3.953], [4.523, 2.929, 5.782], [7.062, 0.064, 0.86]], "Ti": [[8.189, 6.075, 4.963], [2.769, 10.109, 10.633], [6.846, 7.416, 7.853], [5.906, 5.747, 2.301], [0.311, 6.103, 10.197], [7.24, 1.847, 3.936]]}}, "structure_relaxed_by_dft": {"cubic_cell_side_angstrom": 10.935, "positions_angstrom": {"Hf": [[8.644, 4.326, 1.499], [0.146, 2.608, 10.345], [8.916, 0.385, 8.886], [7.487, 9.479, 5.729], [10.809, 6.657, 2.293], [10.194, 1.462, 2.322], [4.792, 2.844, 2.093], [10.406, 9.621, 0.917]], "O": [[6.005, 8.916, 4.494], [3.957, 4.953, 9.211], [9.109, 9.534, 10.208], [2.956, 7.221, 8.22], [3.44, 1.446, 2.544], [2.041, 2.157, 10.062], [2.103, 10.381, 1.412], [1.641, 9.989, 9.182], [8.504, 7.898, 4.706], [7.836, 0.169, 7.142], [7.228, 6.217, 6.46], [0.289, 4.424, 9.252], [4.93, 6.352, 0.533], [0.502, 2.935, 6.421], [3.018, 1.839, 5.989], [6.203, 7.892, 2.08], [9.311, 5.501, 3.029], [10.251, 1.725, 8.785], [3.594, 8.532, 10.655], [10.201, 9.778, 8.208], [8.72, 3.479, 10.48], [2.143, 10.918, 4.201], [0.939, 0.151, 6.806], [8.443, 8.391, 7.492], [10.694, 0.735, 0.395], [10.16, 5.62, 0.592], [4.276, 7.16, 3.336], [8.619, 10.826, 1.728], [7.49, 6.07, 0.968], [6.163, 1.264, 2.018], [4.312, 2.959, 0.228], [2.761, 6.843, 5.516], [1.545, 5.669, 2.935], [6.384, 9.384, 0.11], [5.502, 2.728, 4.158], [5.557, 7.181, 9.275], [3.312, 4.224, 4.977], [2.036, 6.068, 10.717], [7.921, 2.497, 5.557], [9.422, 8.312, 2.231], [8.529, 2.515, 2.749], [4.216, 9.783, 2.768], [6.561, 4.007, 1.837], [9.535, 10.098, 5.393], [0.48, 7.939, 0.72], [10.794, 10.413, 2.814], [10.503, 7.333, 9.057], [1.205, 8.525, 6.885], [4.035, 0.438, 10.356], [9.701, 5.172, 5.662], [6.071, 8.767, 7.067], [4.247, 4.744, 2.658], [0.395, 7.758, 4.046], [1.003, 5.846, 7.103], [10.581, 3.164, 1.323], [4.415, 2.478, 8.694], [7.566, 0.924, 10.305], [6.724, 5.699, 3.883], [5.696, 1.559, 6.525], [0.268, 1.906, 3.962], [8.944, 4.544, 8.064], [7.72, 2.3, 8.228], [7.955, 7.428, 9.595], [6.503, 4.309, 9.252], [5.18, 4.215, 6.989], [7.311, 0.204, 4.397]], "Si": [[7.27, 1.671, 6.788], [5.173, 8.535, 3.211], [5.048, 3.985, 8.602], [3.644, 2.007, 10.062], [9.26, 8.375, 8.936], [2.006, 7.116, 6.916], [8.001, 3.709, 9.054], [2.956, 10.853, 2.773], [0.831, 9.805, 7.785]], "Ta": [[10.642, 4.478, 7.109], [6.525, 7.45, 0.062], [10.037, 9.045, 3.967], [3.633, 6.681, 9.937], [1.307, 1.316, 5.411], [3.067, 5.789, 3.941], [4.514, 2.926, 5.774], [7.013, 0.054, 0.858]], "Ti": [[8.199, 6.081, 4.931], [2.784, 10.073, 10.626], [6.812, 7.394, 7.818], [5.875, 5.757, 2.306], [0.296, 6.073, 10.159], [7.231, 1.857, 3.932]]}}, "run_times": ["melt and quench on the learned potential PET-MAD-S 1.6 (with VASP's single points, to correct its pressure), 6 runs (97 to 100 atoms): 5,019 to 12,192 s each on 4 vCPUs (AMD EPYC, Intel Xeon).", "r²SCAN+rVV10 relaxation in VASP, 6 runs (97 to 100 atoms): 494 to 3,596 s each on 16 vCPUs (AMD EPYC, Intel Xeon).", "r²SCAN response to a field in VASP, 4 runs (97 to 100 atoms): 1,080 to 2,137 s each on 16 vCPUs (AMD EPYC, Intel Xeon).", "r²SCAN+rVV10 force constants in VASP, 4 runs (97 to 100 atoms): 619 to 764 s each on 16 vCPUs (AMD EPYC, Intel Xeon).", "r²SCAN+rVV10 elastic constants in VASP, 5 runs (97 to 100 atoms): 1,121 to 1,490 s each on 16 vCPUs (AMD EPYC, Intel Xeon).", "HSE06 levels in VASP, 4 runs (97 to 100 atoms): 220 to 400 s each on 16 vCPUs (AMD EPYC).", "r²SCAN optical spectrum in VASP, 4 runs (97 to 100 atoms): 636 to 907 s each on 16 vCPUs (AMD EPYC, Intel Xeon).", "r²SCAN+rVV10 elastic constants in VASP, with no result: 1,452 s on 16 vCPUs (AMD EPYC)."]}